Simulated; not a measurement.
{"material": "amorphous Mg₀.₈Hf₀.₂O₁.₂ on 4H-SiC", "family": "amorphous insulators on GaN and silicon carbide", "design": {"channel": "4H-SiC", "host": "Mg", "guest": "Hf", "share": 0.2, "nitrogen": 0}, "what": "one cell of amorphous Mg₀.₈Hf₀.₂O₁.₂", "formula": "Hf11Mg44O66", "method": "Quenched from the melt with the learned potential PET-MAD, which also gave the vibrations, and relaxed with its cell in r²SCAN (our DFT code). The gap with vibrations is from one snapshot, so its difference from the gap at rest is noisy. A gap is at Γ. It passes over one filled level for every 20 anions, and up to as many empty ones that are spread over fewer than ten atoms. The optical permittivity is from r²SCAN in VASP.", "check_against_measurements": {"summary": "Barriers for holes were compared with 18 photoemission values from three groups, mostly of simple oxides on GaN. A change of insulator within one group's values was 0.63 eV off, against 1.03 eV for predicting no change, but among the metal oxides alone it was hardly better than predicting no change. Barriers for electrons failed the same check (1.6 eV off, no better than no change), and oxynitrides, the interface's own dipole and the other properties are unchecked.", "properties": {"barrier for holes": {"bar": "missed, with an error in a change of 0.63 eV, where 0.5 was allowed and predicting no change gives 1.03", "least_change_taken_as_resolved": "0.65 eV"}}, "failed": {"barrier for electrons": "an error in a change of 1.63 eV, against a bar of 0.50 and 1.60 for predicting no change"}}, "known_limit": "Against 12 measured cases on GaN and SiC, ten of this method's conduction edges were within about 0.8 eV, as often high as low. MgO's was about 3 eV too low, and that of an oxide of Al and Ti 1.5 eV too high. So a change in the barrier for electrons between insulators was no better than predicting none.", "caveats": ["By our own rule, a cell is partly crystallised if its cations' strongest Bragg peak is over half a perfect crystal's. Glassy ones have 0.15 to 0.4 of it, and some lie between.", "The hybrid's gaps of these glasses can miss those of real films by about 2 eV either way. Silica's is 9.9 eV against a measured 8.9 (Afanas'ev and Stesmans, 2000), and MgO's barriers on GaN are 2.3 eV for holes and 0.1 for electrons, against a measured 1.2 and 2.8 (Supardan and colleagues, 2019)."], "quench_ps": 14.7, "partly_crystallised": false, "density_g_cm3": 4.659, "optical_permittivity_zz": 3.152, "gap_ev": {"r2scan": 3.942, "hse06": 4.915, "dielectric_dependent_pbe0": 6.28, "dielectric_dependent_pbe0_with_vibrations": 5.972}, "cations": {"Hf": {"anions_around": 5.818, "median_bond_angstrom": 2.088}, "Mg": {"anions_around": 4.727, "median_bond_angstrom": 2.043}}, "largest_force_left_ev_angstrom": 0.024, "structure_from_learned_potential": {"lattice_angstrom": [[11.395, 0.0, 0.0], [0.0, 11.395, 0.0], [0.0, 0.0, 11.395]], "sites_fractional": [["Mg", 0.9974, 0.8191, 0.2809], ["Mg", 0.2327, 0.7338, 0.895], ["Mg", 0.3356, 0.9746, 0.8571], ["Hf", 0.5505, 0.318, 0.1365], ["Mg", 0.4009, 0.4966, 0.305], ["O", 0.7251, 0.3075, 0.0696], ["O", 0.3472, 0.7616, 0.441], ["O", 0.773, 0.0397, 0.1884], ["Mg", 0.1256, 0.6451, 0.6719], ["Mg", 0.1555, 0.1593, 0.5028], ["O", 0.6287, 0.7721, 0.35], ["Mg", 0.3393, 0.7695, 0.6166], ["O", 0.6796, 0.2756, 0.5526], ["O", 0.8656, 0.7255, 0.819], ["Mg", 0.027, 0.7776, 0.0293], ["Mg", 0.097, 0.016, 0.9639], ["O", 0.5293, 0.4943, 0.1664], ["Mg", 0.3043, 0.3834, 0.5758], ["O", 0.1198, 0.3844, 0.1436], ["Mg", 0.7951, 0.3737, 0.2169], ["O", 0.2547, 0.5926, 0.2693], ["O", 0.3808, 0.9196, 0.6915], ["O", 0.9538, 0.9136, 0.9513], ["Mg", 0.8011, 0.9002, 0.0838], ["O", 0.6744, 0.8555, 0.7808], ["O", 0.5438, 0.5688, 0.3784], ["Mg", 0.5965, 0.9948, 0.8544], ["O", 0.7543, 0.0906, 0.4151], ["Mg", 0.3981, 0.0884, 0.6608], ["O", 0.7756, 0.5518, 0.9495], ["O", 0.6866, 0.7517, 0.084], ["Mg", 0.1802, 0.202, 0.7849], ["Mg", 0.6465, 0.1264, 0.2811], ["O", 0.4212, 0.3866, 0.4417], ["O", 0.2916, 0.5238, 0.0009], ["O", 0.3822, 0.9234, 0.2335], ["O", 0.7749, 0.555, 0.2349], ["O", 0.3959, 0.4311, 0.7413], ["Hf", 0.631, 0.6549, 0.5068], ["Mg", 0.8328, 0.6405, 0.0962], ["O", 0.3313, 0.1991, 0.5519], ["Mg", 0.6943, 0.4034, 0.9309], ["Mg", 0.4698, 0.8713, 0.3812], ["Mg", 0.7466, 0.4186, 0.6467], ["Mg", 0.1324, 0.9217, 0.6936], ["Mg", 0.5345, 0.7864, 0.0058], ["Hf", 0.9432, 0.5573, 0.8761], ["Hf", 0.245, 0.4789, 0.8273], ["Mg", 0.8675, 0.5761, 0.3906], ["O", 0.192, 0.7428, 0.0617], ["O", 0.9713, 0.3903, 0.8886], ["Mg", 0.4592, 0.5533, 0.0192], ["O", 0.9536, 0.905, 0.6655], ["Hf", 0.0446, 0.4186, 0.5637], ["O", 0.127, 0.0893, 0.6572], ["O", 0.4612, 0.7027, 0.136], ["Mg", 0.9123, 0.2523, 0.8018], ["Hf", 0.1927, 0.6832, 0.4141], ["O", 0.8399, 0.0929, 0.7416], ["O", 0.5284, 0.6513, 0.8984], ["O", 0.148, 0.7871, 0.5812], ["O", 0.9848, 0.138, 0.4594], ["Hf", 0.2088, 0.9909, 0.2298], ["Hf", 0.8458, 0.9197, 0.8123], ["O", 0.9212, 0.3071, 0.6267], ["Mg", 0.4276, 0.0224, 0.0962], ["Mg", 0.5521, 0.8803, 0.6565], ["O", 0.3458, 0.1412, 0.8127], ["O", 0.5141, 0.3715, 0.9669], ["O", 0.9941, 0.6015, 0.037], ["O", 0.1696, 0.8267, 0.292], ["Mg", 0.0689, 0.3041, 0.9956], ["O", 0.3806, 0.3154, 0.2122], ["Mg", 0.8319, 0.6625, 0.6633], ["O", 0.7916, 0.7417, 0.5207], ["Mg", 0.0581, 0.3388, 0.3037], ["Mg", 0.6031, 0.3934, 0.4348], ["O", 0.1612, 0.3276, 0.4519], ["Mg", 0.6935, 0.6772, 0.8522], ["Mg", 0.7258, 0.135, 0.0535], ["O", 0.572, 0.0815, 0.6977], ["O", 0.0349, 0.0062, 0.2009], ["Mg", 0.1537, 0.5703, 0.1112], ["O", 0.5831, 0.9324, 0.5], ["Hf", 0.6117, 0.6499, 0.2225], ["Hf", 0.3692, 0.227, 0.3803], ["O", 0.7428, 0.3239, 0.7947], ["Mg", 0.4128, 0.2912, 0.853], ["O", 0.732, 0.5057, 0.4901], ["Mg", 0.7376, 0.8935, 0.4282], ["O", 0.9667, 0.5573, 0.6638], ["O", 0.5547, 0.1384, 0.1205], ["O", 0.0479, 0.1661, 0.8971], ["O", 0.9493, 0.4267, 0.4132], ["Mg", 0.9574, 0.0767, 0.6176], ["O", 0.2416, 0.3218, 0.9204], ["O", 0.1841, 0.8969, 0.8561], ["Mg", 0.702, 0.19, 0.7063], ["O", 0.0082, 0.6855, 0.3977], ["O", 0.9083, 0.7847, 0.1494], ["O", 0.2291, 0.1185, 0.3444], ["O", 0.1675, 0.3709, 0.6996], ["Mg", 0.6118, 0.1036, 0.5147], ["O", 0.1869, 0.5494, 0.5382], ["O", 0.648, 0.3097, 0.2889], ["O", 0.1147, 0.6077, 0.8403], ["Hf", 0.9084, 0.0739, 0.3078], ["O", 0.4714, 0.9358, 0.9552], ["O", 0.2501, 0.0411, 0.0667], ["Mg", 0.2785, 0.3639, 0.0842], ["O", 0.6811, 0.5811, 0.6978], ["Mg", 0.8453, 0.2599, 0.4664], ["O", 0.9072, 0.9116, 0.3911], ["Mg", 0.3083, 0.7548, 0.1903], ["O", 0.7377, 0.0061, 0.9468], ["Mg", 0.4807, 0.5944, 0.7432], ["Mg", 0.9671, 0.8127, 0.518], ["O", 0.5074, 0.7117, 0.6171], ["O", 0.3065, 0.6511, 0.7535], ["O", 0.9069, 0.2511, 0.2665], ["O", 0.5043, 0.1265, 0.3792]]}, "structure_after_r2scan": {"lattice_angstrom": [[11.303, 0.005, -0.12], [0.005, 11.223, 0.191], [-0.12, 0.191, 11.493]], "sites_fractional": [["Mg", 0.003, 0.8332, 0.2974], ["Mg", 0.2269, 0.7243, 0.8981], ["Mg", 0.3411, 0.9688, 0.8465], ["Hf", 0.5548, 0.3254, 0.1328], ["Mg", 0.4035, 0.4953, 0.2977], ["O", 0.7233, 0.3201, 0.0733], ["O", 0.3735, 0.7596, 0.4425], ["O", 0.7737, 0.0457, 0.1876], ["Mg", 0.1287, 0.6478, 0.6682], ["Mg", 0.1515, 0.1705, 0.4979], ["O", 0.6243, 0.7951, 0.3258], ["Mg", 0.3482, 0.7591, 0.6184], ["O", 0.6758, 0.2667, 0.5556], ["O", 0.859, 0.7073, 0.8084], ["Mg", 0.0329, 0.784, 0.0555], ["Mg", 0.1026, 0.0098, 0.9488], ["O", 0.5273, 0.5003, 0.1634], ["Mg", 0.3002, 0.3901, 0.5667], ["O", 0.124, 0.3839, 0.1395], ["Mg", 0.7958, 0.3811, 0.2243], ["O", 0.2604, 0.597, 0.2703], ["O", 0.3781, 0.9154, 0.6854], ["O", 0.9584, 0.9024, 0.9507], ["Mg", 0.805, 0.9084, 0.0825], ["O", 0.6761, 0.8516, 0.7969], ["O", 0.5423, 0.5794, 0.3671], ["Mg", 0.6067, 0.9993, 0.8586], ["O", 0.7504, 0.0811, 0.4112], ["Mg", 0.3958, 0.0886, 0.6549], ["O", 0.7801, 0.553, 0.9824], ["O", 0.6912, 0.7592, 0.074], ["Mg", 0.1751, 0.1994, 0.7739], ["Mg", 0.6417, 0.1235, 0.2778], ["O", 0.4245, 0.3861, 0.4375], ["O", 0.2851, 0.5269, 0.9939], ["O", 0.3807, 0.9343, 0.227], ["O", 0.7704, 0.5635, 0.2491], ["O", 0.3918, 0.4245, 0.7372], ["Hf", 0.6046, 0.69, 0.4856], ["Mg", 0.8398, 0.647, 0.1157], ["O", 0.3283, 0.2025, 0.5447], ["Mg", 0.6978, 0.4116, 0.9181], ["Mg", 0.471, 0.8996, 0.3751], ["Mg", 0.7315, 0.3993, 0.6641], ["Mg", 0.1483, 0.9162, 0.6852], ["Mg", 0.535, 0.7935, 0.9967], ["Hf", 0.9381, 0.5611, 0.8989], ["Hf", 0.2408, 0.4752, 0.821], ["Mg", 0.858, 0.586, 0.4066], ["O", 0.1978, 0.747, 0.0632], ["O", 0.9576, 0.3895, 0.8926], ["Mg", 0.4519, 0.5599, 0.0179], ["O", 0.9685, 0.8806, 0.6733], ["Hf", 0.0365, 0.4305, 0.557], ["O", 0.1252, 0.0844, 0.6457], ["O", 0.4593, 0.7124, 0.1256], ["Mg", 0.9113, 0.2467, 0.7981], ["Hf", 0.2034, 0.6873, 0.4143], ["O", 0.8444, 0.0723, 0.7154], ["O", 0.5248, 0.656, 0.8995], ["O", 0.1651, 0.7871, 0.5713], ["O", 0.9759, 0.1577, 0.4589], ["Hf", 0.2084, 0.0026, 0.2278], ["Hf", 0.8541, 0.906, 0.8075], ["O", 0.9056, 0.3337, 0.636], ["Mg", 0.4233, 0.031, 0.0876], ["Mg", 0.5539, 0.8754, 0.6705], ["O", 0.3435, 0.1389, 0.8036], ["O", 0.5032, 0.3757, 0.9669], ["O", 1.0, 0.6095, 0.0512], ["O", 0.179, 0.8339, 0.2944], ["Mg", 0.067, 0.2976, 0.9935], ["O", 0.3828, 0.3144, 0.2126], ["Mg", 0.8017, 0.6302, 0.6576], ["O", 0.7847, 0.7363, 0.5106], ["Mg", 0.0553, 0.3447, 0.2986], ["Mg", 0.6035, 0.4049, 0.4397], ["O", 0.1514, 0.3422, 0.4484], ["Mg", 0.696, 0.6729, 0.875], ["Mg", 0.7303, 0.1472, 0.048], ["O", 0.5707, 0.0655, 0.6909], ["O", 0.0316, 0.0066, 0.2125], ["Mg", 0.1622, 0.5691, 0.1165], ["O", 0.5958, 0.9014, 0.5098], ["Hf", 0.61, 0.6604, 0.2133], ["Hf", 0.3771, 0.224, 0.3775], ["O", 0.7341, 0.2865, 0.8119], ["Mg", 0.4104, 0.2869, 0.8529], ["O", 0.704, 0.5263, 0.5273], ["Mg", 0.7499, 0.8947, 0.4237], ["O", 0.9679, 0.5898, 0.6123], ["O", 0.5536, 0.1429, 0.119], ["O", 0.0458, 0.1632, 0.8873], ["O", 0.924, 0.421, 0.4096], ["Mg", 0.9579, 0.0414, 0.5907], ["O", 0.2393, 0.3166, 0.9181], ["O", 0.1899, 0.8932, 0.8509], ["Mg", 0.7039, 0.1695, 0.7044], ["O", 0.018, 0.6823, 0.3939], ["O", 0.9094, 0.7945, 0.1672], ["O", 0.2269, 0.131, 0.3406], ["O", 0.1556, 0.3704, 0.695], ["Mg", 0.6157, 0.0862, 0.5151], ["O", 0.1996, 0.5503, 0.5397], ["O", 0.646, 0.3101, 0.2963], ["O", 0.1041, 0.6, 0.8327], ["Hf", 0.9076, 0.0857, 0.3071], ["O", 0.4749, 0.9477, 0.9518], ["O", 0.2407, 0.0512, 0.0637], ["Mg", 0.2807, 0.3602, 0.0781], ["O", 0.6866, 0.5316, 0.7636], ["Mg", 0.8403, 0.2669, 0.4834], ["O", 0.9256, 0.9214, 0.4195], ["Mg", 0.3128, 0.7638, 0.1905], ["O", 0.7515, 0.0189, 0.9429], ["Mg", 0.4956, 0.5747, 0.7536], ["Mg", 0.9664, 0.7808, 0.5319], ["O", 0.5205, 0.7002, 0.6343], ["O", 0.3025, 0.6468, 0.7555], ["O", 0.9164, 0.2535, 0.2421], ["O", 0.4994, 0.0976, 0.3828]]}, "run_times": ["r²SCAN and HSE06 on the channel's crystal in our DFT code (8 atoms): 8 s on 16 vCPUs (Intel Xeon).", "melt, quench and vibrations of the glass with PET-MAD, 6 runs (121 atoms): 2,111 to 2,794 s each on 4 vCPUs (AMD EPYC).", "r²SCAN relaxation of the glass in our DFT code, 6 runs (121 atoms): 128 to 686 s each on 16 vCPUs (AMD EPYC, Intel Xeon).", "levels of the glass in our DFT code, once with HSE06 and twice with dielectric-dependent PBE0, 6 runs (121 atoms): 360 to 688 s each on 16 vCPUs (AMD EPYC, Intel Xeon).", "melt and quench of the insulator on the channel with PET-MAD, 10 runs (290 atoms): 724 to 1,868 s each on 16 vCPUs (AMD EPYC, Intel Xeon).", "r²SCAN relaxation of the stack in our DFT code, 10 runs (386 atoms): 193 to 521 s each on 16 vCPUs (AMD EPYC, Intel Xeon)."]}